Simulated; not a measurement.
{"molecule": "ZnEt(NH2)", "what": "How amido(ethyl)zinc ionises, takes up an electron and breaks into ions, in the gas", "formula": "C2H7NZn", "ligands": {"Et": "ethyl", "NH2": "amido"}, "about": "Each species is calculated as one molecule in vacuum, in its lowest form found. Molecules are chosen to fill series, and some have never been made.", "series": ["The ions of Zn(NH2)X, in the gas", "The ions of ZnEtX, in the gas", "The ions of ZnEt₂₋ₙ(NH2)ₙ, in the gas", "Ions by the loss of X from Zn(NH2)X, in the gas", "Ions by the loss of Et from ZnEtX, in the gas", "Ions by the loss of NH2 from Zn(NH2)X, in the gas", "Ions by the loss of X from ZnEtX, in the gas"], "method": {"program": "PySCF 2.15.1, with density fitting. Our own code converges most of its orbitals, by direct minimisation, moves the atoms, and does some of its sums in a faster order.", "structures": "Relaxed in ωB97X-D3(BJ) and def2-TZVP (def2-SVP on C and H past 12 atoms), with core potentials beyond Kr, and with diffuse s and p functions for an anion. Differences of its forces gave the harmonic vibrations. Hirshfeld's charges and spins rest on spherical, spin-restricted Hartree–Fock atoms in their ground configurations, with fractional fillings.", "search": "A neutral's shapes, conformers and spins were searched with the learned potential OrbMol-v2, and then with DFT. Each ion was relaxed in its likely spins, first in def2-SVP, from the neutral's structure, from forms that the potential proposed and, with up to 8 atoms, from stretched and bent ones. It's the lowest form that any start reached, even if its bonds changed. Other isomers weren't searched for, and may lie lower.", "energies": "Differences of single points on those structures, with all electrons and scalar relativity (X2C), in x2c-TZVPPall with diffuse s, p and d functions (on H, x2c-TZVPall with a diffuse s). Each electronic state is the lowest found in ωB97X-D3(BJ), and the other methods start from it. Open shells are unrestricted, and so is a singlet where that was found to lower it. The main method is ωB97M-V, whose VV10 term is added after convergence, and B2GP-PLYP is a double hybrid. Each species has the spin that is lowest in ωB97M-V, unless all three other functionals put another lower. PBE0, and r²SCAN more so, tend to spread a hole or an extra electron too widely, which makes such ions too stable. An anion counts only if it holds its electron, in ωB97M-V and at its own structure, since the energy of one that doesn't depends on the basis.", "CCSD(T)": "On BHandHLYP's determinant of the same state, in x2c-QZVPPall with diffuse s to f functions (on H, x2c-TZVPPall with diffuse s and p). The empty orbitals are cut to the natural ones with fillings over about 10⁻⁴, and MP2 adds the rest. The valence is correlated, with the outer core of groups 1 to 12 and the filled d shell of groups 13 and 14. It isn't extrapolated to a complete basis.", "shared_terms": "Every method's value includes the same spin–orbit shift, from two-component X2C with Boettger's screening, in a split-valence basis, with 30% exact and 70% non-collinear Slater exchange, whose spin part is scaled where a transition metal's spin would otherwise change. In tests that scaling itself lowered a state by up to 0.14 eV (2% of an ionisation energy), and which states had it isn't recorded. The shift can also miss much of a degenerate level's lowering, which matters most in small radicals of heavy metals. Adiabatic values and thresholds are for 0 K, with the same unscaled zero-point energies. Vertical ones have none. An affinity is positive where the anion lies below the neutral.", "neutrals_whose_search_was_refined_in_PBE0-D3(BJ)_in_dft": ["ZnEt(NH2)", "Zn(NH2)", "C2H5", "ZnEt", "NH2"]}, "checks_against_measurements": ["On 58 measured vertical ionisation energies of main-group molecules (all closed-shell, and mostly halides, hydrides and organics), ωB97M-V is off by a mean of 0.14 eV (1.3%), which passes the limit of 3% that was set beforehand, as do its trends. It had no case like this one, so this counts as unchecked.", "On 34 measured adiabatic ionisation energies of main-group molecules (mostly small hydrides, halides and alkyls, and none of Ga, In, Sn or Zn), ωB97M-V is off by a mean of 0.16 eV (1.6%), which passes the limit of 3% that was set beforehand, as do its trends. It had no case like this one, so this counts as unchecked.", "On 16 measured thresholds of dissociative ionisation (of halomethanes, three hydrides and three carbonyls), ωB97M-V is off by a mean of 0.25 eV (2.1%), which passes the limit of 3% that was set beforehand, as do its trends. It had no case like this one, so this counts as unchecked.", "Vertical affinities and the other thresholds have no check of their own."], "check_of_the_search": "120 of these molecules, of up to 25 atoms, were drawn at random and calculated again from other starts, with twice the search. Of 63 main-group ones, 59 kept their ionisation energies and adiabatic affinity within 0.05 eV (about 0.5% of an ionisation energy), and in 1 a value changed by over 0.2 eV or only one search found the ion. Of 57 with a transition metal, 54 kept their ionisation energies and adiabatic affinity within 0.05 eV (about 0.5% of an ionisation energy), and in none a value changed by over 0.2 eV or only one search found the ion.", "check_in_a_second_code": "Psi4 1.11 repeated ωB97M-V's single points for 56 small molecules drawn at random, from its own first guess and with no search for the electronic state. Of 99 adiabatic ionisation energies and affinities, 88 agree within 0.02 eV (about 0.2% of an ionisation energy, or 1% of an affinity), and 9 differ by over 0.1 eV. In 8 of those Psi4's total energies are the higher, as they would be if it stopped in a higher state. The median difference is 0.3 meV. ", "ionisation": {"vertical_ionisation_energy": {"eV": {"ωB97M-V": 8.9, "PBE0-D3(BJ)": 8.69, "r²SCAN-D4": 8.55, "B2GP-PLYP-D3(BJ)": 8.84, "CCSD(T)": 8.92}, "agreement": "They agree on its sign, and span 0.37 eV (4% of ωB97M-V's).", "of_which_eV": {"spin–orbit": 0.0}}, "adiabatic_ionisation_energy": {"eV": {"ωB97M-V": 8.62, "PBE0-D3(BJ)": 8.48, "r²SCAN-D4": 8.46, "B2GP-PLYP-D3(BJ)": 8.56, "CCSD(T)": 8.65}, "agreement": "They agree on its sign, and span 0.19 eV (2% of ωB97M-V's).", "of_which_eV": {"zero-point": -0.01, "spin–orbit": 0.0}}, "the_ion's_relaxation_from_the_neutral's_structure_in_ωB97M-V_eV": -0.28, "the_orbital_that_is_emptied_in_ωB97M-V": {"percent_on": {"N 2p": 92}, "rms_radius_Å": 1.3, "without_that_electron_it_is_a": "doublet"}}, "attachment": {"notes": ["At the neutral's structure, ZnEt(NH2)⁻ isn't bound in these calculations, so no vertical affinity is given.", "No form of ZnEt(NH2)⁻ was found that holds its electron and lies less than 1 eV above ZnEt(NH2), in ωB97X-D3(BJ) and without zero-point energy."]}, "breaking": {"a_threshold_is": "The least energy that an electron has to bring, for two parts at rest in their lowest forms. An ion can appear later than that, since no barrier or rate of breaking is calculated, and attachment happens only at the molecule's resonances, which aren't calculated either. A negative threshold means that the step gives out energy. To break a bond into neutrals or an ion pair, an electron usually has to excite the molecule first, which can take several eV more than the energy given. Only the breaks that are listed were calculated, and another, such as one within a ligand or the loss of H2 or HX, may need less.", "breaks": [{"parts": [{"species": "Zn(NH2)", "name": "amidozinc", "spins": {"Zn(NH2)": "doublet", "Zn(NH2)⁺": "singlet", "Zn(NH2)⁻": "singlet"}, "in_ωB97M-V_eV": {"adiabatic ionisation energy": 7.97, "adiabatic electron affinity": 1.21}}, {"species": "C2H5", "name": "ethyl radical", "spins": {"C2H5": "doublet", "C2H5⁺": "singlet", "C2H5⁻": "singlet"}, "in_ωB97M-V_eV": {"adiabatic ionisation energy": 7.99, "adiabatic electron affinity": -0.24}}], "thresholds": [{"bond dissociation energy at 0 K": "ZnEt(NH2) → Zn(NH2) + C2H5", "eV": {"ωB97M-V": 3.0, "PBE0-D3(BJ)": 2.84, "r²SCAN-D4": 2.73, "B2GP-PLYP-D3(BJ)": 2.92, "CCSD(T)": 3.14}, "agreement": "They agree on its sign, and span 0.41 eV (14% of ωB97M-V's).", "of_which_eV": {"zero-point": -0.16, "spin–orbit": 0.0}}, {"dissociative ionisation": "e⁻ + ZnEt(NH2) → Zn(NH2)⁺ + C2H5 + 2 e⁻", "eV": {"ωB97M-V": 10.96, "PBE0-D3(BJ)": 10.86, "r²SCAN-D4": 10.88, "B2GP-PLYP-D3(BJ)": 10.88, "CCSD(T)": 11.06}, "agreement": "They agree on its sign, and span 0.20 eV (2% of ωB97M-V's).", "of_which_eV": {"zero-point": -0.13, "spin–orbit": 0.0}, "dissociation_energy_of_ZnEt(NH2)⁺_into_these_in_ωB97M-V_eV": 2.35}, {"dissociative ionisation": "e⁻ + ZnEt(NH2) → Zn(NH2) + C2H5⁺ + 2 e⁻", "eV": {"ωB97M-V": 10.99, "PBE0-D3(BJ)": 11.01, "r²SCAN-D4": 11.02, "B2GP-PLYP-D3(BJ)": 11.01, "CCSD(T)": 11.23}, "agreement": "They agree on its sign, and span 0.24 eV (2% of ωB97M-V's).", "of_which_eV": {"zero-point": -0.12, "spin–orbit": 0.0}, "dissociation_energy_of_ZnEt(NH2)⁺_into_these_in_ωB97M-V_eV": 2.37}, {"dissociative attachment": "e⁻ + ZnEt(NH2) → Zn(NH2)⁻ + C2H5", "eV": {"ωB97M-V": 1.78, "PBE0-D3(BJ)": 1.71, "r²SCAN-D4": 1.61, "B2GP-PLYP-D3(BJ)": 1.76, "CCSD(T)": 1.89}, "agreement": "They agree on its sign, and span 0.28 eV (16% of ωB97M-V's).", "of_which_eV": {"zero-point": -0.2, "spin–orbit": 0.0}}, {"dissociative attachment": "e⁻ + ZnEt(NH2) → Zn(NH2) + C2H5⁻", "eV": {"ωB97M-V": 3.24, "PBE0-D3(BJ)": 3.23, "r²SCAN-D4": 3.17, "B2GP-PLYP-D3(BJ)": 3.26, "CCSD(T)": 3.36}, "agreement": "They agree on its sign, and span 0.19 eV (6% of ωB97M-V's).", "of_which_eV": {"zero-point": -0.2, "spin–orbit": 0.0}}, {"ion pair": "e⁻ + ZnEt(NH2) → Zn(NH2)⁻ + C2H5⁺ + e⁻", "eV": {"ωB97M-V": 9.78, "PBE0-D3(BJ)": 9.87, "r²SCAN-D4": 9.9, "B2GP-PLYP-D3(BJ)": 9.84, "CCSD(T)": 9.98}, "agreement": "They agree on its sign, and span 0.20 eV (2% of ωB97M-V's).", "of_which_eV": {"zero-point": -0.17, "spin–orbit": 0.0}}]}, {"parts": [{"species": "ZnEt", "name": "ethylzinc", "spins": {"ZnEt": "doublet", "ZnEt⁺": "singlet", "ZnEt⁻": "singlet"}, "in_ωB97M-V_eV": {"adiabatic ionisation energy": 6.98, "adiabatic electron affinity": 0.78}}, {"species": "NH2", "name": "amino radical", "spins": {"NH2": "doublet", "NH2⁺": "triplet", "NH2⁻": "singlet"}, "in_ωB97M-V_eV": {"adiabatic ionisation energy": 11.11, "adiabatic electron affinity": 0.67}}], "thresholds": [{"bond dissociation energy at 0 K": "ZnEt(NH2) → ZnEt + NH2", "eV": {"ωB97M-V": 3.59, "PBE0-D3(BJ)": 3.43, "r²SCAN-D4": 3.38, "B2GP-PLYP-D3(BJ)": 3.53, "CCSD(T)": 3.69}, "agreement": "They agree on its sign, and span 0.31 eV (9% of ωB97M-V's).", "of_which_eV": {"zero-point": -0.17, "spin–orbit": 0.0}}, {"dissociative ionisation": "e⁻ + ZnEt(NH2) → ZnEt⁺ + NH2 + 2 e⁻", "eV": {"ωB97M-V": 10.57, "PBE0-D3(BJ)": 10.41, "r²SCAN-D4": 10.48, "B2GP-PLYP-D3(BJ)": 10.47, "CCSD(T)": 10.65}, "agreement": "They agree on its sign, and span 0.24 eV (2% of ωB97M-V's).", "of_which_eV": {"zero-point": -0.14, "spin–orbit": 0.0}, "dissociation_energy_of_ZnEt(NH2)⁺_into_these_in_ωB97M-V_eV": 1.95}, {"dissociative ionisation": "e⁻ + ZnEt(NH2) → ZnEt + NH2⁺ + 2 e⁻", "eV": {"ωB97M-V": 14.7, "PBE0-D3(BJ)": 14.52, "r²SCAN-D4": 14.46, "B2GP-PLYP-D3(BJ)": 14.61, "CCSD(T)": 14.81}, "agreement": "They agree on its sign, and span 0.35 eV (2% of ωB97M-V's).", "of_which_eV": {"zero-point": -0.24, "spin–orbit": 0.0}, "dissociation_energy_of_ZnEt(NH2)⁺_into_these_in_ωB97M-V_eV": 6.08}, {"dissociative attachment": "e⁻ + ZnEt(NH2) → ZnEt⁻ + NH2", "eV": {"ωB97M-V": 2.81, "PBE0-D3(BJ)": 2.72, "r²SCAN-D4": 2.7, "B2GP-PLYP-D3(BJ)": 2.81, "CCSD(T)": 2.87}, "agreement": "They agree on its sign, and span 0.17 eV (6% of ωB97M-V's).", "of_which_eV": {"zero-point": -0.23, "spin–orbit": 0.0}}, {"dissociative attachment": "e⁻ + ZnEt(NH2) → ZnEt + NH2⁻", "eV": {"ωB97M-V": 2.92, "PBE0-D3(BJ)": 2.88, "r²SCAN-D4": 2.85, "B2GP-PLYP-D3(BJ)": 2.89, "CCSD(T)": 2.96}, "agreement": "They agree on its sign, and span 0.11 eV (4% of ωB97M-V's).", "of_which_eV": {"zero-point": -0.19, "spin–orbit": 0.0}}, {"ion pair": "e⁻ + ZnEt(NH2) → ZnEt⁺ + NH2⁻ + e⁻", "eV": {"ωB97M-V": 9.9, "PBE0-D3(BJ)": 9.87, "r²SCAN-D4": 9.94, "B2GP-PLYP-D3(BJ)": 9.82, "CCSD(T)": 9.93}, "agreement": "They agree on its sign, and span 0.12 eV (1% of ωB97M-V's).", "of_which_eV": {"zero-point": -0.15, "spin–orbit": 0.0}}]}], "notes": ["In ωB97M-V the lowest dissociative ionisation here is e⁻ + ZnEt(NH2) → ZnEt⁺ + NH2 + 2 e⁻, at 10.57 eV. It's the lowest in the other methods too.", "In ωB97M-V the lowest dissociative attachment here is e⁻ + ZnEt(NH2) → Zn(NH2)⁻ + C2H5, at 1.78 eV. It's the lowest in the other methods too."]}, "structures": [{"species": "ZnEt(NH2)", "spin": "singlet", "in_ωB97X-D3(BJ)": {"parts": [{"part": "Zn", "count": 1, "Hirshfeld_charge_e": 0.51}, {"part": "Et", "count": 1, "distances_Å": {"Zn–C": 1.938}, "Hirshfeld_charge_e": -0.23}, {"part": "NH2", "count": 1, "distances_Å": {"Zn–N": 1.82}, "Hirshfeld_charge_e": -0.28}], "angles_degrees": {"C–Zn–N": [177]}, "zero_point_energy_eV": 2.431, "atoms_Å": "Zn 0.000 0.000 0.000; C -0.391 0.494 -2.865; C 0.361 0.996 -1.623; H -1.475 0.538 -2.729; H -0.151 1.090 -3.752; H -0.140 -0.545 -3.097; H 0.117 2.049 -1.441; H 1.440 0.973 -1.807; N -0.396 -0.991 1.475; H -0.979 -0.630 2.214; H 0.264 -1.647 1.865"}}, {"species": "ZnEt(NH2)⁺", "spin": "doublet", "⟨S²⟩_in_ωB97M-V": 0.75, "starts_relaxed": {"by the learned potential": 22, "by DFT": 2}, "in_ωB97X-D3(BJ)": {"parts": [{"part": "Zn", "count": 1, "Hirshfeld_charge_e": 0.67, "Hirshfeld_spin": 0.05}, {"part": "Et", "count": 1, "distances_Å": {"Zn–C": 1.928}, "Hirshfeld_charge_e": -0.03, "Hirshfeld_spin": -0.01}, {"part": "NH2", "count": 1, "distances_Å": {"Zn–N": 2.006}, "Hirshfeld_charge_e": 0.37, "Hirshfeld_spin": 0.96}], "angles_degrees": {"C–Zn–N": [180]}, "zero_point_energy_eV": 2.422, "atoms_Å": "Zn 0.000 0.000 0.000; C -0.380 0.443 -2.852; C 0.346 0.991 -1.618; H -1.466 0.465 -2.735; H -0.134 1.056 -3.722; H -0.085 -0.582 -3.083; H 0.057 2.025 -1.409; H 1.430 0.982 -1.754; N -0.362 -1.033 1.681; H -1.072 -0.796 2.380; H 0.134 -1.879 1.975"}}], "run_times": ["ωB97X-D3(BJ) relaxations of a neutral species, with its vibrations, and its single points in four functionals and with spin–orbit coupling, and its ions at that structure, its Hartree–Fock orbitals and its dipole in small fields, in PySCF, 5 runs (3 to 11 atoms): 36 to 573 s each on 4 vCPUs (AMD EPYC).", "CCSD(T) in a quadruple-zeta basis, in PySCF, 9 runs (8 to 11 atoms): 55 to 833 s each on 16 vCPUs (AMD EPYC, Intel Xeon).", "search over the ions' shapes, conformers and spins, with the learned potential OrbMol-v2, 5 runs (3 to 11 atoms): 16 to 40 s each on 4 vCPUs (AMD EPYC).", "ωB97X-D3(BJ) relaxations of a cation, with its vibrations, and its single points in four functionals and with spin–orbit coupling, in PySCF, 5 runs (3 to 11 atoms): 22 to 772 s each on 4 vCPUs (AMD EPYC).", "ωB97X-D3(BJ) relaxations of an anion, in PySCF (11 atoms): 403 s on 4 vCPUs (Intel Xeon).", "CCSD(T) in a quadruple-zeta basis, in PySCF, 6 runs (4 atoms): 21 to 104 s each on 8 vCPUs (AMD EPYC, Intel Xeon).", "ωB97X-D3(BJ) relaxations of an anion, with its vibrations, and its single points in four functionals and with spin–orbit coupling, in PySCF, 4 runs (3 to 8 atoms): 26 to 259 s each on 4 vCPUs (AMD EPYC, Intel Xeon).", "CCSD(T) in a quadruple-zeta basis, in PySCF, 6 runs (3 to 7 atoms): 9 to 39 s each on 4 vCPUs (AMD EPYC)."]}